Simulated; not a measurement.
{"formula": "Nb8Mn", "space_group": "I4/mmm", "property": "phonon-limited electrical resistivity", "method": {"name": "An attempt at harmonic phonons and their coupling to each spin's electrons by linear response in PBEsol, without spin–orbit coupling", "program": "dft", "known_error": "It leaves out magnons and disorder of the spins, and in our tests it gave 0.24 to 0.79 times the measured resistivities of seven magnets that are ordered at 300 K, and Fe's current a polarisation of 21%, against 77% measured in a film (arXiv:2412.20531)."}, "notes": ["It's in PBEsol since we don't run r²SCAN's linear response on magnets.", "The remaining notes are on the crystal's structure and ground state.", "r²SCAN can give a metal moments that are too large, or that the real one lacks, and can choose the wrong order."], "values": {"resistivity_300K_microohm_cm": null}, "structure": {"cell": {"a": 9.755, "c": 3.317}, "sites": [["Nb", "8h", 0.3352, 0.3352, 0], ["Nb", "8i", 0.3293, 0, 0], ["Mn", "2a", 0, 0, 0]], "relaxed_in": "r²SCAN", "starting_structure": "a calculated one from the Alexandria database"}, "ground_state": {"method": "r²SCAN", "program": "dft", "energy_above_hull_meV_per_atom": 26, "magnetic_order": "ferromagnetic"}, "notes_on_the_results": {"notes": ["No value is given. PBEsol loses its moments, so the response would be of another state than the ground state's. Either state may be the real one."]}, "run_times": {"this_property": ["PBEsol single point, 3 runs (9 atoms): from 11 s (81 k-points, spin-polarised) to 35 s (648 k-points, spin-polarised) on 4 vCPUs (Intel Xeon), summing to 59 s.", "PBEsol relaxation (9 atoms, 375 k-points, spin-polarised, 7 steps): 20 s on 16 vCPUs (Intel Xeon).", "Together these used 9.3 vCPU-minutes."]}}